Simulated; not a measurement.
{"formula": "LiCaSn", "space_group": "P-6m2", "property": "electric field gradients and quadrupole couplings", "method": {"name": "r²SCAN", "program": "dft", "known_error": "In our tests on 74 crystals, 83 quadrupole couplings of various elements lay typically 10% from the measured ones, and within 25% four times in five, though small ones can be far off."}, "notes": ["The gradients are for atoms at rest. Vzz is the tensor's principal value of largest size. A coupling is the size of eQVzz/h, for the isotope's tabulated quadrupole moment Q (Stone, IAEA, INDC(NDS)-0833, 2021). A site's number counts its element's sites in the structure's order.", "Spin–orbit coupling is left out, which can move the gradients at and beside Sn. In our tests it moved some heavy elements' by next to nothing, and Bi's in Bi₂Se₃ by over half."], "caution": "Some of these results are doubtful; see the notes after them.", "structure": {"cell": {"a": 4.902, "c": 10.809}, "sites": [["Li", "1a", 0, 0, 0], ["Li", "2h", "1/3", "2/3", 0.303], ["Ca", "1f", "2/3", "1/3", 0.5], ["Ca", "2i", "2/3", "1/3", 0.1672], ["Sn", "1c", "1/3", "2/3", 0], ["Sn", "2g", 0, 0, 0.3538]], "relaxed_in": "r²SCAN", "starting_structure": "a calculated one from the Materials Project"}, "values": {"sites": {"Li1": {"Vzz_1e21_V_per_m2": 0.2, "asymmetry": 0.0, "Vzz_axis": "along c", "isotope": "7Li", "quadrupole_coupling_size_MHz": 0.194, "highest_NQR_line_MHz": 0.097}, "Li2": {"Vzz_1e21_V_per_m2": 0.09, "asymmetry": 0.0, "Vzz_axis": "along c", "isotope": "7Li", "quadrupole_coupling_size_MHz": 0.086, "highest_NQR_line_MHz": 0.043}, "Ca1": {"Vzz_1e21_V_per_m2": -0.52, "asymmetry": 0.0, "isotope": "43Ca", "quadrupole_coupling_size_MHz": 0.509, "highest_NQR_line_MHz": 0.109}, "Ca2": {"Vzz_1e21_V_per_m2": -0.47, "asymmetry": 0.0, "isotope": "43Ca", "quadrupole_coupling_size_MHz": 0.46, "highest_NQR_line_MHz": 0.099}, "Sn1": {"Vzz_1e21_V_per_m2": 3.58, "asymmetry": 0.0}, "Sn2": {"Vzz_1e21_V_per_m2": 22.0, "asymmetry": 0.0}}}, "ground_state": {"method": "r²SCAN", "program": "dft", "energy_above_hull_meV_per_atom": 0, "magnetic_order": "none"}, "notes_on_the_results": {"notes": ["At Ca1, Ca2, Sn1 and Sn2, a coarser mesh of k-points may change the gradient by up to a quarter, or by 0.04 × 10²¹ V/m² where it is small.", "The remaining notes are on the crystal's structure and ground state.", "The crystal's relaxation began in space group P3m1 with 9 atoms in the primitive cell, and ended within 0.03 Å of the higher symmetry of space group P-6m2."]}, "run_times": {"this_property": ["r²SCAN single point with electric field gradients, 2 runs (9 atoms): 12 s (882 k-points) and 22 s (1,944 k-points) on 16 vCPUs (AMD EPYC)."]}}